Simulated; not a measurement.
{"formula": "Mg4RhZn3", "space_group": "P4/mmm", "property": "relaxed structure and formation energy", "method": {"name": "r²SCAN", "program": "dft", "known_error": "On alloys and other crystals with few anions or none in our tests, it missed measured formation enthalpies by 0.05 eV per atom and volumes by 1.5% on average. Its competing phases and elements may have used any of our builds. Put on one zero, their energies agreed within 0.13 meV per atom in nine of ten, but about one magnetic run in fifty ended in another state."}, "notes": ["A learned potential took the relaxation's first steps, and DFT finished it. No distortion of lower symmetry was looked for, except any that an order of spins or orbitals brings, so the crystal may be unstable against one.", "The hull is built from a list of measured and predicted phases of these elements, in the same method. Most of those were relaxed by a learned potential and then loosely by DFT, which in a few left the potential's cell as it was.", "In our tests the cohesive energies of 22 transition metals missed by 0.4 eV per atom on average, and a compound carries its elements' errors in proportion.", "The states at the Fermi level are averaged over about 0.1 eV.", "A label such as Zn1 counts that element's sites, in the structure's order.", "The formation energy is relative to hcp Mg, fcc Rh and hcp Zn.", "Our list of phases has no other structure of this formula, so none was compared."], "structure": {"cell": {"a": 4.474, "c": 6.544}, "sites": [["Mg", "4i", 0, 0.5, 0.2397], ["Rh", "1a", 0, 0, 0], ["Zn", "1b", 0, 0, 0.5], ["Zn", "1c", 0.5, 0.5, 0], ["Zn", "1d", 0.5, 0.5, 0.5]], "relaxed_in": "r²SCAN", "before_relaxation": {"source": "a calculated one from the Alexandria database", "space_group": "P4/mmm", "cell": {"a": 4.56, "c": 6.487}, "sites": [["Mg", "4i", 0, 0.5, 0.239], ["Rh", "1a", 0, 0, 0], ["Zn", "1b", 0, 0, 0.5], ["Zn", "1c", 0.5, 0.5, 0], ["Zn", "1d", 0.5, 0.5, 0.5]]}}, "values": {"formation_energy_eV_per_atom": -0.219, "energy_above_hull_meV_per_atom": 81, "cohesive_energy_eV_per_atom": 2.31, "band_gap_eV": 0.0, "states_at_fermi_level_per_eV_per_atom": 0.29, "unenhanced_sommerfeld_coefficient_mJ_per_K2_per_mol_of_atoms": 0.69, "density_g_per_cm3": 5.02, "volume_Å3_per_atom": 16.37, "magnetic_order": "none", "dimensions_of_bonding": 3, "is_polar": false, "nearest_neighbours_Å": {"Mg–Rh": 2.73, "Mg–Zn": 2.73}, "neighbours": {"Mg": "2 Rh at 2.73 Å, 6 Zn (2 at 2.73 and 4 at 2.81 Å) and 5 Mg (1 at 3.14 and 4 at 3.16 Å)", "Rh": "8 Mg at 2.73 Å and 6 Zn (4 at 3.16 and 2 at 3.27 Å)", "Zn1": "8 Mg at 2.81 Å, 4 Zn at 3.16 Å and 2 Rh at 3.27 Å", "Zn2": "8 Mg at 2.73 Å, 4 Rh at 3.16 Å and 2 Zn at 3.27 Å", "Zn3": "8 Mg at 2.81 Å and 6 Zn (4 at 3.16 and 2 at 3.27 Å)"}, "lowest_mixture_of_other_formulas": [{"formula": "Mg2RhZn3", "space_group": "R-3m", "share_of_atoms": 0.491, "formation_energy_eV_per_atom": -0.399, "structure_is_from": "Alexandria"}, {"formula": "Mg44Rh7", "space_group": "F-43m", "share_of_atoms": 0.315, "formation_energy_eV_per_atom": -0.228, "structure_is_from": "the Materials Project"}, {"formula": "MgZn2", "space_group": "P6_3/mmc", "share_of_atoms": 0.194, "formation_energy_eV_per_atom": -0.165, "structure_is_from": "the Materials Project"}], "energy_above_that_mixture_meV_per_atom": 81}, "notes_on_the_results": {"notes": ["No lower state came from starting with parallel or opposed spins."]}, "run_times": {"relaxation_and_ground_state": ["The learned potential PET-MAD, first guess at the structure, which DFT may not use (8 atoms): 13 s on 4 vCPUs (AMD EPYC).", "r²SCAN single point, 9 runs: from 8 s (8 atoms, 256 k-points, light settings) to 19 s (16 atoms, 128 k-points, spin-polarised, light settings) on 4 vCPUs (AMD EPYC), summing to 1.9 min.", "r²SCAN single point (16 atoms, 128 k-points, spin-polarised, light settings): 7 s on 16 vCPUs (AMD EPYC).", "r²SCAN relaxation (8 atoms, 256 k-points, 6 steps): 17 s on 4 vCPUs (AMD EPYC).", "r²SCAN relaxation (8 atoms, 640 k-points, 7 steps): 11 s on 16 vCPUs (AMD EPYC).", "r²SCAN single point with band energies (8 atoms, 384 k-points, bands at 160 k-points): 12 s on 4 vCPUs (AMD EPYC).", "Together these used 15 vCPU-minutes."]}}